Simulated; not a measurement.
{"series": "Core levels after adsorption of compounds of Ru on bare monoclinic HfO₂(001)", "what_changes": "the ligands", "about": "These values are gathered from the members' own records, and the series may have further members that aren't given here. A pair of members is compared in the methods that have both. The methods disagree on it if two put it in opposite orders, each by more than any stated margin, and it's otherwise too close to tell if one is within that margin. Signs are counted likewise. A percentage is null where the mean size is within the margin. Agreement between methods doesn't show that they're right.", "quantities": [{"quantity": "Ru 3d5/2 binding energy from the clean face's vacuum level, in eV", "methods_and_checks": ["Plane-wave PAW DFT in VASP 6.6.1, as the difference of total energies with and without a core hole, corrected on a surface for the hole's periodic images. Each functional takes the same structure, which r²SCAN+rVV10 in our DFT code relaxed, mostly from a learned potential's proposal. Each element's binding energies are tied to one measured line, so the functionals' agreement on their size shows little, and it's their changes between members that test them. The runs have a frozen core, and on our test molecules r²SCAN's 2p shifts of Al, Si, P and S were on average 6 to 7% larger than all-electron PySCF's, by up to 0.6 eV, and some metals' were off by as large a share or more. A small shift whose initial- and final-state parts nearly cancel can be off by a larger one. A member with unlike atoms of an element gives the sort that its note names. Unless the quantity names an element, that atom can be of another element from one member to the next, as the one that binds comes first. Outside metals each face has its own zero, its vacuum level, so a change of binding energy between faces includes that of their potentials, and spectra wouldn't show it as it stands. Members can differ in their site and coverage, and their own records have the known errors."], "members": [{"member": "RuO4", "note": "3d5/2 of Ru in RuO4, bonded to 4 O, and to O of the surface; its own record has a doubt; its sort is unchecked against measurements. Its energy was slow to settle, probably as electrons drifted into a level that the hole pulls down, so every functional's value may include some or all of that transfer.", "r²SCAN": 291.34, "HSE06": 292.07, "PBEsol": 290.65}, {"member": "RuCp2", "note": "3d5/2 of Ru in RuCp2, bonded to 10 C; its sort is unchecked against measurements", "r²SCAN": 286.35, "HSE06": 286.35, "PBEsol": 286.22}, {"member": "Ru(EtCp)2", "note": "3d5/2 of Ru in Ru(EtCp)2, bonded to 7 C, and to O of the surface; its own record has a doubt; its sort is unchecked against measurements", "r²SCAN": 286.01, "HSE06": 286.05, "PBEsol": 285.88}], "agreement": {"margin": 0.1, "all methods": {"on_each_member's_sign": {"agree": 3, "disagree": 0}, "on_each_pair's_order": {"agree": 3, "disagree": 0}}, "HSE06 against r²SCAN": {"on_each_member's_sign": {"agree": 3, "disagree": 0}, "on_each_pair's_order": {"agree": 3, "disagree": 0}, "mean_difference": 0.257, "mean_absolute_difference_as_percent_of_the_mean_size": 0.1, "mean_absolute_difference_in_changes_between_members_as_percent_of_their_mean_size": 13.7}, "PBEsol against r²SCAN": {"on_each_member's_sign": {"agree": 3, "disagree": 0}, "on_each_pair's_order": {"agree": 3, "disagree": 0}, "mean_difference": -0.317, "mean_absolute_difference_as_percent_of_the_mean_size": 0.1, "mean_absolute_difference_in_changes_between_members_as_percent_of_their_mean_size": 10.5}}}, {"quantity": "shift of the named atom's line from the free molecule's, in eV", "methods_and_checks": ["Plane-wave PAW DFT in VASP 6.6.1, as the difference of total energies with and without a core hole, corrected on a surface for the hole's periodic images. Each functional takes the same structure, which r²SCAN+rVV10 in our DFT code relaxed, mostly from a learned potential's proposal. Each element's binding energies are tied to one measured line, so the functionals' agreement on their size shows little, and it's their changes between members that test them. The runs have a frozen core, and on our test molecules r²SCAN's 2p shifts of Al, Si, P and S were on average 6 to 7% larger than all-electron PySCF's, by up to 0.6 eV, and some metals' were off by as large a share or more. A small shift whose initial- and final-state parts nearly cancel can be off by a larger one. A member with unlike atoms of an element gives the sort that its note names. Unless the quantity names an element, that atom can be of another element from one member to the next, as the one that binds comes first. Outside metals each face has its own zero, its vacuum level, so a change of binding energy between faces includes that of their potentials, and spectra wouldn't show it as it stands. Members can differ in their site and coverage, and their own records have the known errors."], "members": [{"member": "RuO4", "note": "3d5/2 of Ru in RuO4, bonded to 4 O, and to O of the surface; counted from free RuO4's Ru bonded to 4 O; its own record has a doubt; its sort is unchecked against measurements. Its energy was slow to settle, probably as electrons drifted into a level that the hole pulls down, so every functional's value may include some or all of that transfer.", "r²SCAN": -4.31, "HSE06": -4.14, "PBEsol": -4.2}, {"member": "RuCp2", "note": "3d5/2 of Ru in RuCp2, bonded to 10 C; counted from free RuCp2's Ru bonded to 10 C; its sort is unchecked against measurements", "r²SCAN": 0.58, "HSE06": 0.58, "PBEsol": 0.51}, {"member": "Ru(EtCp)2", "note": "3d5/2 of Ru in Ru(EtCp)2, bonded to 7 C, and to O of the surface; counted from free Ru(EtCp)2's Ru bonded to 10 C; its own record has a doubt; its sort is unchecked against measurements", "r²SCAN": 0.52, "HSE06": 0.57, "PBEsol": 0.45}], "agreement": {"margin": 0.1, "all methods": {"on_each_member's_sign": {"agree": 3, "disagree": 0}, "on_each_pair's_order": {"agree": 2, "disagree": 0, "too_close_to_tell": 1}}, "HSE06 against r²SCAN": {"on_each_member's_sign": {"agree": 3, "disagree": 0}, "on_each_pair's_order": {"agree": 2, "disagree": 0, "too_close_to_tell": 1}, "mean_difference": 0.0733, "mean_absolute_difference_as_percent_of_the_mean_size": 4.1, "mean_absolute_difference_in_changes_between_members_as_percent_of_their_mean_size": 3.5}, "PBEsol against r²SCAN": {"on_each_member's_sign": {"agree": 3, "disagree": 0}, "on_each_pair's_order": {"agree": 2, "disagree": 0, "too_close_to_tell": 1}, "mean_difference": -0.01, "mean_absolute_difference_as_percent_of_the_mean_size": 4.6, "mean_absolute_difference_in_changes_between_members_as_percent_of_their_mean_size": 3.7}}}, {"quantity": "shift from the substrate's own line, of a surface atom that the species has changed, in eV", "methods_and_checks": ["Plane-wave PAW DFT in VASP 6.6.1, as the difference of total energies with and without a core hole, corrected on a surface for the hole's periodic images. Each functional takes the same structure, which r²SCAN+rVV10 in our DFT code relaxed, mostly from a learned potential's proposal. Each element's binding energies are tied to one measured line, so the functionals' agreement on their size shows little, and it's their changes between members that test them. The runs have a frozen core, and on our test molecules r²SCAN's 2p shifts of Al, Si, P and S were on average 6 to 7% larger than all-electron PySCF's, by up to 0.6 eV, and some metals' were off by as large a share or more. A small shift whose initial- and final-state parts nearly cancel can be off by a larger one. A member with unlike atoms of an element gives the sort that its note names. Unless the quantity names an element, that atom can be of another element from one member to the next, as the one that binds comes first. Outside metals each face has its own zero, its vacuum level, so a change of binding energy between faces includes that of their potentials, and spectra wouldn't show it as it stands. Members can differ in their site and coverage, and their own records have the known errors."], "members": [{"member": "RuO4", "note": "4f7/2 of surface Hf bonded to 4 O, and to 2 O of the species; its sort is unchecked against measurements", "r²SCAN": -0.07, "HSE06": -0.05, "PBEsol": -0.05}, {"member": "RuCp2", "note": "4f7/2 of surface Hf bonded to 4 O, and to 2 C of the species; its own record has a doubt; its sort is unchecked against measurements. Its energy was slow to settle, probably as electrons drifted into a level that the hole pulls down, so every functional's value may include some or all of that transfer.", "HSE06": 0.16, "PBEsol": 0.11}, {"member": "Ru(EtCp)2", "note": "4f7/2 of surface Hf bonded to 4 O, and to 5 C of the species; its own record has a doubt; its sort is unchecked against measurements", "r²SCAN": -0.26, "HSE06": -0.28, "PBEsol": -0.21}]}, {"quantity": "C 1s binding energy from the clean face's vacuum level, in eV", "methods_and_checks": ["Plane-wave PAW DFT in VASP 6.6.1, as the difference of total energies with and without a core hole, corrected on a surface for the hole's periodic images. Each functional takes the same structure, which r²SCAN+rVV10 in our DFT code relaxed, mostly from a learned potential's proposal. Each element's binding energies are tied to one measured line, so the functionals' agreement on their size shows little, and it's their changes between members that test them. The runs have a frozen core, and on our test molecules r²SCAN's 2p shifts of Al, Si, P and S were on average 6 to 7% larger than all-electron PySCF's, by up to 0.6 eV, and some metals' were off by as large a share or more. A small shift whose initial- and final-state parts nearly cancel can be off by a larger one. A member with unlike atoms of an element gives the sort that its note names. Unless the quantity names an element, that atom can be of another element from one member to the next, as the one that binds comes first. Outside metals each face has its own zero, its vacuum level, so a change of binding energy between faces includes that of their potentials, and spectra wouldn't show it as it stands. Members can differ in their site and coverage, and their own records have the known errors."], "members": [{"member": "RuCp2", "note": "1s of C in RuCp2, bonded to H, 2 C and Ru, and to Hf of the surface; its sort is unchecked against measurements", "r²SCAN": 290.73, "HSE06": 290.83, "PBEsol": 290.8}, {"member": "Ru(EtCp)2", "note": "1s of C in Ru(EtCp)2, bonded to H, 2 C and Ru, and to Hf of the surface; its own record has a doubt; its sort is unchecked against measurements", "r²SCAN": 289.97, "HSE06": 290.1, "PBEsol": 290.06}], "agreement": {"margin": 0.1, "all methods": {"on_each_member's_sign": {"agree": 2, "disagree": 0}, "on_each_pair's_order": {"agree": 1, "disagree": 0}}, "HSE06 against r²SCAN": {"on_each_member's_sign": {"agree": 2, "disagree": 0}, "on_each_pair's_order": {"agree": 1, "disagree": 0}, "mean_difference": 0.115, "mean_absolute_difference_as_percent_of_the_mean_size": 0.0, "mean_absolute_difference_in_changes_between_members_as_percent_of_their_mean_size": 3.9}, "PBEsol against r²SCAN": {"on_each_member's_sign": {"agree": 2, "disagree": 0}, "on_each_pair's_order": {"agree": 1, "disagree": 0}, "mean_absolute_difference_as_percent_of_the_mean_size": 0.0, "mean_absolute_difference_in_changes_between_members_as_percent_of_their_mean_size": 2.6}}}]}